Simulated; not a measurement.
{"formula": "Y4GeO8", "space_group": "Pnma", "property": "point defect", "of": {"defect": "Ge on Y's site", "site": ["Y", "8d", 0.0975, 0.0067, 0.531]}, "method": {"name": "DD-RSH-CAM supercell at one k-point, with the atoms held where r²SCAN left them after a search in PBEsol, and corrected for its size", "program": "VASP 6.6.1, with our DFT code for the band gap and the permittivities, and pydefect 0.10.1 for the correction"}, "notes": ["The exact exchange is cut off at 6.9 Å, the radius of a sphere of the supercell's volume, but the nearest images lie only 8.9 Å apart. A bond's or an ion's electrons spread over an Å or two, so they partly exchange with their own copies, which lowers the valence band, and can put a level in DD-RSH-CAM too high in the gap by perhaps 0.2 eV.", "The remaining notes are on the crystal's structure and ground state.", "The gap in r²SCAN is typically 20 to 30% too narrow, by our tests."], "caution": "Some of these results are doubtful; see the notes after them.", "structure": {"cell": {"a": 18.201, "b": 7.098, "c": 5.438}, "sites": [["Y", "4c", 0.0202, 0.25, 0.0251], ["Y", "4c", 0.2157, 0.25, 0.0289], ["Y", "8d", 0.0975, 0.0067, 0.531], ["Ge", "4c", 0.3205, 0.25, 0.491], ["O", "4c", 0.1215, 0.25, 0.2767], ["O", "4c", 0.1214, 0.25, 0.7764], ["O", "4c", 0.3356, 0.25, 0.8132], ["O", "4c", 0.4016, 0.25, 0.3114], ["O", "8d", 0.0095, 0.5258, 0.2575], ["O", "8d", 0.2261, 0.5557, 0.8645]], "relaxed_in": "r²SCAN", "starting_structure": "a guess, made by putting other elements into another crystal's structure, and relaxing or resizing it with learned potentials"}, "values": {"stable_charges": null, "transition_levels": null}, "ground_state": {"method": "r²SCAN", "program": "our DFT code", "energy_above_hull_meV_per_atom": 0, "magnetic_order": "none"}, "notes_on_the_results": {"notes": ["Charges from +1 to −1 were calculated, in a supercell of 104 atoms whose images lie 8.9 Å apart. There, at one mean-value k-point, away from Γ, VASP relaxed 13 defect structures with PBEsol, and then, with r²SCAN, the best at each charge that the defect held. A relaxation stops, often at its first step in the second functional, once it is predicted to gain under 4 meV more in the first or 8 meV in the second, and that gain is counted. One that runs out of steps may have up to 50 meV left. The size correction (after Kumagai and Oba) uses a static permittivity of 11.3 to 15.3 by axis. Of three sites it is on the one that is lowest at a charge of +1, by 0.41 and 1.33 eV in PBEsol. Its other charges were started only there, and on another site its levels may differ.", "VASP then ran DD-RSH-CAM on three of the defect's structures and on the perfect cell, with the atoms held. Those are the states that were stable in r²SCAN or might become so, and the hybrid hasn't tested any other charge. The valence-band top is the perfect cell's highest level, moved by r²SCAN's step from its k-point to the true top, and the gap of 6.4 eV is DD-RSH-CAM's by our DFT code. DD-RSH-CAM's share of exact exchange falls from 100% at short range to 27% at long range, which is the inverse of the crystal's electronic permittivity, and is half way between at 0.3 Å.", "Its levels in DD-RSH-CAM aren't settled, since the exact exchange reaches too far for a supercell of this shape.", "Counting from the valence-band top, the study from r²SCAN's energies, in HSE06's gap of 5.0 eV, has (+1/−1) at 3.01 eV. That puts (+1/−1) 1.99 eV below HSE06's conduction-band bottom.", "These further numbers aren't settled. By DD-RSH-CAM's own states, at +1, 0 and −1, (+1/−1) lies 2.35 eV below the conduction-band bottom."], "on_the_method": {"known_error": "This sort of defect wasn't checked systematically, but donors' levels deeper than 0.1 eV were 0.4 eV from measured ones on average, and anion vacancies' 0.2 eV."}}, "run_times": {"this_property": ["Our DFT code, r²SCAN DFPT permittivity and Born charges with their ground state (52 atoms, 16 k-points, further k-points of its own for the field's response): 83 s on 16 vCPUs (AMD EPYC).", "Our DFT code, RPA@r²SCAN dielectric matrix at one q-point with its ground state (52 atoms, 2 k-points, 2,931 empty bands, 100 eV screening cutoff): 5.6 min on 16 vCPUs (Intel Xeon).", "Our DFT code, DD-RSH-CAM single point (52 atoms, 12 k-points): 1.9 min on 32 vCPUs (AMD EPYC).", "Our DFT code, DD-RSH-CAM's screened stand-in single point with band energies (52 atoms, 12 k-points, bands at 1 k-point): 6.2 min on 32 vCPUs (Intel Xeon).", "Our DFT code, r²SCAN single point (52 atoms, 16 k-points): 28 s on 4 vCPUs (Intel Xeon).", "Our DFT code, HSE06 single point with band energies (52 atoms, 12 k-points, bands at 1 k-point): 2.0 min on 32 vCPUs (AMD EPYC).", "Our DFT code, r²SCAN single point with band energies (52 atoms, 24 k-points, bands at 4 k-points): 14 s on 16 vCPUs (AMD EPYC).", "Our DFT code, r²SCAN DFPT Γ-point phonons, permittivity and Born charges with their ground state (52 atoms, 16 k-points, further k-points of its own for the field's response): 5.3 min on 16 vCPUs (Intel Xeon).", "pydefect, finite-size charge corrections, 14 runs: 2 to 7 s each on 4 vCPUs, summing to 40 s.", "Its runs, timed or not, include those on the perfect crystal, and the semilocal search for the defect's structures."]}}